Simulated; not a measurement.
{"formula": "Zr2MoIr", "space_group": "P4/mmm", "property": "Bader charges", "method": {"name": "r²SCAN, with Bader's analysis of the density", "program": "our DFT code", "known_error": "In our tests on over 100 crystals, our DFT code's and VASP's mean charges of an element differed by 0.01 e in the median, and by about 0.3 e at most, in perchlorates, where our DFT code's match a calculation with all the electrons."}, "notes": ["A Bader charge is not an oxidation state: in a salt it's usually smaller, and in an alloy it also counts how the atoms share the space.", "Our own script averages the atoms' charges, and gives any maximum of the density on a bond between two like atoms of a non-metal or metalloid to those atoms.", "Electrons between the atoms, as in an electride, count as an atom's unless the density has a maximum there.", "The values leave out spin–orbit coupling."], "values": {"mean_charges_e": {"Zr": 1.41, "Mo": -0.8, "Ir": -2.02}, "mean_basin_volumes_Å3": {"Zr": 13.5, "Mo": 20.4, "Ir": 24.6}}, "structure": {"cell": {"a": 4.663, "c": 3.309}, "sites": [["Zr", "2e", 0, 0.5, 0.5], ["Mo", "1a", 0, 0, 0], ["Ir", "1c", 0.5, 0.5, 0]], "relaxed_in": "r²SCAN", "starting_structure": "a calculated one from the Alexandria database"}, "ground_state": {"method": "r²SCAN", "program": "our DFT code", "energy_above_hull_meV_per_atom": 45, "magnetic_order": "none"}, "notes_on_the_results": {"notes": ["The remaining notes are on the crystal's structure and ground state.", "Another structure of this formula, one built by analogy with a form of Hf₂MoIr, in space group Fm-3m, lies 13 meV per atom below the crystal."]}, "run_times": {"this_property": ["Our DFT code, r²SCAN single point with Bader charges (4 atoms, 2,744 k-points): 16 s on 4 vCPUs (AMD EPYC)."]}}